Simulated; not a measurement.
{"formula": "Rb2PuBr2Cl4", "space_group": "C2/m", "property": "relaxed structure and formation energy", "method": {"name": "r²SCAN+rVV10", "program": "dft", "known_error": "On compounds of Pa to Cm in our tests, with or without rVV10, it missed over 50 measured formation enthalpies by 0.07 to 0.08 eV per atom and 147 volumes by 2.2% on average."}, "notes": ["A learned potential took the relaxation's first steps, and DFT finished it. No distortion of lower symmetry was looked for, except any that an order of spins or orbitals brings, so the crystal may be unstable against one.", "The values with spin–orbit coupling rest on a further run, with no atom moved and the spins started along c. All the others leave it out. With Pa to Cm we haven't tested the coupling's effect on the formation energy against measurement, and it can differ much between functionals and between programs.", "The hull is built from a list of measured and predicted phases of these elements, in the same method. Most of those were relaxed by a learned potential and then loosely by DFT, which in a few left the potential's cell as it was.", "In our tests the cohesive energies of Th to Cm missed by up to 1 eV per atom.", "The density takes Pu's mass number as 244.", "The formation energy is relative to bcc Rb, distorted δ-Pu (not its usual form, antiferromagnetic in r²SCAN+rVV10, unlike the real metal), solid Br₂ and Cl₂ molecules.", "Our list of phases has no other structure of this formula, so none was compared.", "A partly filled 5f shell has several states in r²SCAN, and a calculation can end in one that is up to 0.1 eV per atom above the lowest, with another gap and another ranking of the magnetic orders. An order of the 5f electrons can distort a crystal far more here than it really does: in our tests it strained a cubic one by 3.5%.", "The moments on plutonium are the spins alone, without the orbital moment, which opposes the spin and is usually as large or larger. The real moments on plutonium, and their order, may be quite different, or they may vanish.", "Plutonium has no stable isotope, so this crystal is radioactive.", "Its gap is called direct or indirect in the zone of the magnetic cell, which is twice as large as the crystal's primitive cell and folds its bands. r²SCAN puts the filled 5f levels of plutonium too high and the empty ones too low, so the real gap may be much wider than r²SCAN's, as it was by 1.5 to 2 eV in our tests of three dioxides.", "r²SCAN+rVV10 can choose the wrong magnetic order, or give one to a crystal that really has none."], "caution": "Some of these results are doubtful; see the notes after them.", "values": {"formation_energy_eV_per_atom": -2.14, "energy_above_hull_meV_per_atom": 1, "cohesive_energy_eV_per_atom": 3.65, "band_gap_eV": 1.06, "gap_is_direct": false, "least_direct_gap_eV": 1.16, "density_g_per_cm3": 4.15, "volume_Å3_per_atom": 31.9, "magnetic_order": "antiferromagnetic", "kind_of_order_is_decided_in_this_method": false, "net_moment_μB_per_formula_unit": 0.0, "formation_energy_with_spin_orbit_eV_per_atom": -2.154, "band_gap_with_spin_orbit_eV": 1.06, "dimensions_of_bonding": 3, "is_polar": false, "nearest_neighbours_Å": {"Pu–Cl": 2.59, "Pu–Br": 2.76, "Rb–Cl": 3.41}, "neighbours": {"Rb": "6 Cl (2 at 3.41, 2 at 3.45 and 2 at 3.89 Å) and 4 Br (1 at 3.51, 2 at 3.67 and 1 at 3.93 Å) [2 more Cl at 4.16 Å]", "Pu": "4 Cl at 2.59 Å and 2 Br at 2.76 Å [PuCl₄Br₂ octahedron]", "Br": "1 Pu at 2.76 Å and 4 Rb (1 at 3.51, 2 at 3.67 and 1 at 3.93 Å)", "Cl": "1 Pu at 2.59 Å and 3 Rb (1 at 3.41, 1 at 3.45 and 1 at 3.89 Å)"}, "lowest_mixture_of_other_formulas": [{"formula": "Rb2PuCl6", "space_group": "P-3m1", "share_of_atoms": 0.667, "formation_energy_eV_per_atom": -2.295, "structure_is_by_analogy": true}, {"formula": "Rb2PuBr6", "space_group": "P6_3mc", "share_of_atoms": 0.333, "formation_energy_eV_per_atom": -1.833, "structure_is_by_analogy": true}], "energy_above_that_mixture_meV_per_atom": 1}, "structure": {"cell": {"a": 12.752, "b": 7.245, "c": 7.432, "beta": 123.27}, "sites": [["Rb", "4i", 0.2405, 0, 0.7173], ["Pu", "2a", 0, 0, 0], ["Br", "4i", 0.2571, 0, 0.2045], ["Cl", "8j", 0.0278, 0.2471, 0.2745]], "relaxed_in": "r²SCAN+rVV10", "before_relaxation": {"source": "a calculated one from the Alexandria database", "space_group": "I4/mmm", "cell": {"a": 7.615, "c": 10.917}, "sites": [["Rb", "4d", 0, 0.5, 0.25], ["Pu", "2a", 0, 0, 0], ["Br", "4e", 0, 0, 0.2537], ["Cl", "8h", 0.2404, 0.2404, 0]]}}, "notes_on_the_results": {"notes": ["The crystal's relaxation began in space group I4/mmm with 9 atoms in the primitive cell, and didn't keep that symmetry.", "The Rb₂PuCl₆ in the mixture lies 2 meV per atom below a measured form, which is in space group P6_3mc (COD 1530442).", "The magnetic order is undecided, since the lowest states are too close to rank with confidence."]}, "run_times": {"relaxation_and_ground_state": ["The learned potential PET-OMat, first guess at the structure, which DFT may not use (9 atoms): 7 s on 4 vCPUs (AMD EPYC).", "r²SCAN+rVV10 single point, 6 runs (spin-polarised): from 20 s (9 atoms, 3×3×3 k-mesh) to 1.8 min (9 atoms, 128 k-points) on 4 vCPUs, summing to 4.5 min.", "r²SCAN+rVV10 single point, 5 runs (18 atoms, spin-polarised): from 18 s (32 k-points, light settings) to 98 s (72 k-points) on 16 vCPUs, summing to 4.2 min.", "r²SCAN+rVV10 relaxation, 2 runs (spin-polarised): 51 s (9 atoms, 75 k-points, 5 steps) and 4.9 min (18 atoms, 24 k-points, 18 steps) on 16 vCPUs.", "r²SCAN+rVV10 single point with band energies, 3 runs (18 atoms, spin-polarised): from 27 s (15 k-points, bands at 10 k-points) to 86 s (72 k-points, bands at 60 k-points) on 16 vCPUs, summing to 2.6 min.", "r²SCAN+rVV10+SOC single point with band energies (18 atoms, 15 k-points, bands at 10 k-points): 9.5 min on 16 vCPUs (Intel Xeon).", "Together these used 6.2 vCPU-hours."]}}